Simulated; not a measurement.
{"formula": "C2H5NaO6P2Zn", "space_group": "P2_1/c", "property": "point defect", "of": {"defect": "Na vacancy"}, "method": {"name": "r²SCAN+rVV10 supercell at one k-point, searched from several starting structures in PBEsol, corrected for its size, and set against HSE06's band edges", "program": "VASP 6.6.1, with our DFT code for the band edges and the permittivity, and pydefect 0.10.1 for the correction"}, "notes": ["Charges from +3 to −1 were calculated, in a supercell of 136 atoms whose images lie 9.9 Å apart. There, at one mean-value k-point, away from Γ, VASP relaxed 15 defect structures with PBEsol, and then, with r²SCAN+rVV10, the best at each charge that the defect held. A relaxation stops, often at its first step in the second functional, once it is predicted to gain under 4 meV more in the first or 8 meV in the second, and that gain is counted. One that runs out of steps may have up to 50 meV left. The size correction (after Kumagai and Oba) uses a static permittivity of 4.7 to 5.1 by axis.", "The remaining notes are on the crystal's structure and ground state.", "The gap in r²SCAN+rVV10 is typically 20 to 30% too narrow, by our tests."], "caution": "Some of these results are doubtful; see the notes after them.", "structure": {"cell": {"a": 5.235, "b": 16.1, "c": 9.866, "beta": 120.79}, "sites": [["Na", "4e", 0.2431, 0.1501, 0.3197], ["Zn", "4e", 0.4801, 0.6882, 0.3931], ["H", "4e", 0.0944, 0.5623, 0.5933], ["H", "4e", 0.2216, 0.6097, 0.7775], ["H", "4e", 0.2348, 0.5122, 0.9753], ["H", "4e", 0.2665, 0.1233, 0.675], ["H", "4e", 0.3825, 0.093, 0.869], ["C", "4e", 0.2525, 0.6078, 0.6759], ["C", "4e", 0.4265, 0.0842, 0.7727], ["P", "4e", 0.1563, 0.7082, 0.5811], ["P", "4e", 0.3345, 0.5231, 0.2192], ["O", "4e", 0.0152, 0.5382, 0.1723], ["O", "4e", 0.1478, 0.2355, 0.9459], ["O", "4e", 0.1476, 0.7005, 0.4231], ["O", "4e", 0.3802, 0.5425, 0.0753], ["O", "4e", 0.3987, 0.7309, 0.19], ["O", "4e", 0.4336, 0.0756, 0.1447]], "relaxed_in": "r²SCAN+rVV10", "starting_structure": "a measured one from the Crystallography Open Database"}, "values": {"stable_charges": null, "transition_levels": null, "formation_energy_with_fermi_level_at_valence_band_top_eV": null, "formation_energy_with_fermi_level_in_mid_gap_eV": null}, "ground_state": {"method": "r²SCAN+rVV10", "program": "our DFT code", "energy_above_hull_meV_per_atom": 30, "magnetic_order": "none"}, "notes_on_the_results": {"notes": ["The band edges are HSE06's, by our DFT code, 6.6 eV apart. Aligned by the mean electrostatic potential, HSE06's valence-band top lies 0.71 eV below r²SCAN+rVV10's, and its conduction-band bottom 0.47 eV above r²SCAN+rVV10's, whose gap is 5.40 eV with the supercell's settings. Unless it is said below, a deep level stays put while those edges move, so its depth changes by that edge's shift.", "The defect's levels aren't settled, since at a charge of 0 and −1 a run didn't finish or didn't settle, and at a charge of +3 the whole cell rearranged.", "The study goes on without counting those runs of the defect, so none of the numbers below is settled. That leaves no calculated state at a charge of +3, though one there may be stable. It may lie far lower, so any formation energy below may be far too high, and any charge beyond those that were calculated is a guess. As the Fermi level rises through the gap, the defect's charge goes from 0 to −1. (0/−1) lies 2.11 eV above the valence-band top and 4.46 eV below the conduction-band bottom: its hole traps itself on a pair of O that were 2.55 Å apart. That comes from the closed shell's own orbital, counted from the band edge, which avoids the self-interaction that spreads such a carrier. This level moves with that edge, so HSE06's shift is no part of its depth.", "At a charge of −1, its 6 nearest O (at first 2.28 to 2.68 Å away) move about 0.1 Å outwards. At a charge of 0 the defect has the trapped hole. It is shared by two O, which close from 2.55 to 2.29 Å and hold 63% and 32% of its orbital. Another bond of 1.62 Å, between one H and one O, shortens by 0.57 Å. Farther out, one H at 2.75 Å moves most, by 0.53 Å.", "Formation energy, not settled: 1.44 eV with the Fermi level in mid-gap (2.61 eV at the valence-band top and −1.85 eV at the conduction-band bottom), with a chemical potential, counted from the element at 0 K, of −2.39 eV for Na, in equilibrium with elemental C, solid CH₄ from the Materials Project, solid ZnP₂ from the Materials Project, solid NaPO₃ from the Materials Project, solid Zn₂P₂O₇ from the Materials Project and solid Na₂ZnP₂O₇ from the Materials Project. By these energies the crystal can't form from H₂ and O₂ at 1000 K and 1 bar (−0.71 eV for H and −1.10 eV for O), so, of the growths that its competing phases allow, the one that needs the least of those gases is taken, whether or not it is the best. Where the energy is below zero, the defect would form until it had moved the Fermi level. These energies put the crystal 30 meV per atom above its competing phases of other formulas, which is within the functional's error, so it is taken as level with them, which narrows the chemical potentials' range or fixes them.", "At a charge of 0 the defect can capture an electron from the conduction-band bottom, which frees 4.46 eV. Its luminescence isn't settled, since its levels aren't, so these numbers are only for information. The atoms then move, by 3.0 amu^½ Å in mass-weighted distance, and give 1.93 eV to phonons, so the emission peaks at 2.54 eV. Of that relaxation, 0.31 eV is the correction for the cell's size, mostly for the ions' polarisation beyond it. The motion and its forces are only those within the cell. By the forces that set off that motion, the phonons' mean energy is 98 meV, and so the Huang–Rhys factor is 20. That makes the band 1.02 eV wide at half its height in the cold, and 1.05 eV at 300 K. The two states' parabolas cross 0.83 eV up, which is the classical barrier to capture without light. Any error in HSE06's gap passes into these energies.", "At a charge of +3, 0 and −1 at least one starting structure didn't settle, or rearranged the whole cell, and is left out.", "These further numbers aren't settled. A state at a charge of +3 isn't counted, since the whole cell rearranged. If it is counted, then by r²SCAN+rVV10's own states, at +3, +1, 0 and −1, without the trapped one, (+3/−1) lies 1.09 eV above the valence-band top."], "on_the_method": {"known_error": "This sort of defect wasn't checked systematically, but donors' levels deeper than 0.1 eV were 0.4 eV from measured ones on average, and anion vacancies' 0.6 eV; formation energies were 0.5 eV off for Schottky and Frenkel pairs, nearly all in halides, and a like calculation of neutral oxygen vacancies was 0.8 eV off."}}, "run_times": {"this_property": ["Our DFT code, r²SCAN single point, 2 runs (68 atoms): 12 s (12 k-points) and 19 s (56 k-points) on 16 vCPUs (AMD EPYC).", "Our DFT code, r²SCAN single point with band energies, 4 runs (68 atoms): from 13 s (12 k-points, bands at 10 k-points) to 31 s (30 k-points, bands at 4 k-points) on 16 vCPUs, summing to 86 s.", "Our DFT code, HSE06 single point (68 atoms, 8 k-points): 3.2 min on 32 vCPUs (Intel Xeon).", "Our DFT code, r²SCAN DFPT Γ-point phonons, permittivity and Born charges with their ground state (68 atoms, 12 k-points, further k-points of its own for the field's response): 5.5 min on 16 vCPUs (Intel Xeon).", "pydefect, finite-size charge corrections, 34 runs: 2 to 7 s each on 4 vCPUs (AMD EPYC), summing to 2.0 min.", "Its runs, timed or not, include those on the perfect crystal, and any on an element, but not those behind its hull of competing phases."]}}